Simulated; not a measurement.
{"formula": "CuAl2", "space_group": "I4/mcm", "property": "relaxed structure and ground state", "method": {"name": "LAK", "program": "VASP 6.6.1", "in_general": "The crystal is relaxed with density functional theory in VASP, a plane-wave PAW code, using LAK, a meta-GGA functional, with spin. DFT starts from a learned potential's guess (PET-MAD or PET-OMat) where that lies near the starting structure, and from the starting structure too where the guess goes far. A few collinear magnetic orders are tried wherever a moment survives, and the relaxation keeps the starting symmetry unless such an order lowers it. All this is at 0 K, for perfectly ordered crystals, without zero-point energy, spin–orbit coupling, a Hubbard U or long-range dispersion forces. VASP gives the energies, forces and stresses, and our own optimiser moves the atoms and the cell, with the stress corrected for the finite cutoff."}, "values": {"volume_Å3_per_atom": 14.64, "density_g_per_cm3": 4.44, "formation_energy_eV_per_atom": -0.12, "band_gap_eV": 0.0, "magnetic_order": "none"}, "structure": {"cell": {"a": 6.053, "c": 4.795}, "sites": [["Cu", "4a", 0, 0, 0.25], ["Al", "8h", 0.1577, 0.6577, 0]], "relaxed_in": "LAK", "starting_structure": "a measured one from the Crystallography Open Database", "before_relaxation": {"space_group": "I4/mcm", "cell": {"a": 6.067, "c": 4.877}, "sites": [["Cu", "4a", 0, 0, 0.25], ["Al", "8h", 0.1581, 0.6581, 0]]}}, "measured": ["Measured at an unlisted temperature: a = 6.067 Å and c = 4.877 Å (Meetsma et al., Journal of Solid State Chemistry, 1989; COD 9012196). The relaxed volume is 2.1% smaller. In the measured cell, the relaxed fractional coordinates put every atom within 0.01 Å of its measured place."], "notes_on_the_results": {"notes": ["Relaxed CuAl₂: space group I4/mcm, 6 atoms in the primitive cell, 14.64 Å³ per atom, 4.44 g/cm³", "Neighbours: Cu has 2 Cu at 2.40 Å and 8 Al at 2.58 Å. Al has 4 Cu at 2.58 Å and 7 Al (1 at 2.70, 2 at 2.87 and 4 at 3.06 Å).", "Formation energy: −0.120 eV per atom, from fcc Cu (space group Fm-3m) and fcc Al (space group Fm-3m).", "Magnetism: no moments. No lower state came from starting with parallel spins.", "Band gap (LAK): none, so it is a metal. The density of states at the Fermi level, averaged over about 0.1 eV, is 0.30 per eV per atom."]}, "run_times": {"this_calculation": ["VASP, LAK single point, 4 runs (6 atoms): from 38 s (4×4×4 k-mesh, spin-polarised, light settings) to 92 s (8×8×8 k-mesh) on 4 vCPUs (AMD EPYC), summing to 4.2 min.", "The learned potential PET-OMat, finite-difference Hessian to precondition DFT's relaxation, 2 runs (6 atoms): 8 to 14 s each on 4 vCPUs (AMD EPYC).", "VASP, LAK relaxation (6 atoms, 6×6×6 k-mesh, 5 steps): 3.0 min on 4 vCPUs (AMD EPYC).", "VASP, LAK relaxation (6 atoms, 8×8×8 k-mesh, 5 steps): 3.7 min on 16 vCPUs (AMD EPYC).", "VASP, LAK single point with band energies (6 atoms, 8×8×8 k-mesh, bands at 146 k-points): 3.3 min on 4 vCPUs (AMD EPYC).", "Together these used 1.7 vCPU-hours."]}}